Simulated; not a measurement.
{"formula": "CrTiNbO6", "space_group": "P4_2nm", "property": "refractive index and optical absorption", "method": {"name": "r²SCAN+U by independent particles, moved to HSE06's gap, without excitons, local fields, phonons or spin–orbit coupling", "program": "dft", "known_error": "We have no test on magnets, and in our tests on 54 other crystals with direct gaps over 1.2 eV, it missed the refractive index measured below the gap by 3% on average."}, "notes": ["In a magnet one shift for all transitions is crude, and those within an ion's own shell, which colour many such crystals, are missing.", "The onsets share the error of HSE06's gap. In our tests on 44 magnetic insulators of 3d metals, HSE06 missed the measured gap, mostly an edge of absorption, by 0.7 eV on average, and was usually too wide.", "The remaining notes are on the crystal's structure and ground state.", "In our tests on oxides, the gap in r²SCAN with a U missed measured ones by 0.5 eV on average, and was about as often too wide as too narrow.", "r²SCAN+U can choose the wrong magnetic order, or give one to a crystal that really has none."], "caution": "Some of these results are doubtful; see the notes after them.", "structure": {"cell": {"a": 4.634, "c": 8.995}, "sites": [["Cr", "2a", 0, 0, 0], ["Ti", "2a", 0, 0, 0.3311], ["Nb", "2a", 0, 0, 0.667], ["O", "4c", 0.1943, 0.1943, 0.1685], ["O", "4c", 0.1951, 0.1951, 0.499], ["O", "4c", 0.1984, 0.1984, 0.8318]], "relaxed_in": "r²SCAN+U (U = 1 eV on Cr and 1.4 eV on Ti)", "starting_structure": "a calculated one from the Materials Project"}, "values": {"refractive_index_at_long_wavelengths": 2.36, "electronic_permittivity": 5.55, "refractive_index_at_589_nm": 2.46, "refractive_index_at_589_nm_by_polarisation": {"across c": 2.4, "along c": 2.56}, "birefringence_at_long_wavelengths": 0.148, "birefringence_at_589_nm": 0.16, "abbe_number": 18, "onset_of_direct_absorption_at_1_per_μm_eV": 3.55, "onset_above_band_gap_eV": 0.2, "onset_of_direct_absorption_at_10_per_μm_eV": 3.8, "direct_absorption_at_589_nm_per_μm": 0, "efficiency_of_an_ideal_solar_cell_0.5_μm_thick_by_direct_absorption_percent": 1.1}, "ground_state": {"method": "r²SCAN+U", "program": "dft", "energy_above_hull_meV_per_atom": 7, "magnetic_order": "antiferromagnetic"}, "notes_on_the_results": {"notes": ["Every transition is moved up by 1.24 eV, which makes the least direct gap 3.43 eV, as in HSE06. The band gap in HSE06 is 3.35 eV, and without phonons nothing is absorbed between the two.", "The transition across r²SCAN+U's least direct gap is forbidden or nearly so: its Kane energy 2|p|²/m is under 0.01 eV. The first transition at that point whose mean Kane energy is 1 eV or more lies 1.49 eV higher.", "Some polarisation reaches 1 per μm at 3.50 eV, and at 3.66 eV all of them do, a spread of 0.16 eV. By axis, it is first reached at 3.65 eV across c and 3.50 eV along c.", "Up to 10 eV, the mean ε₂, smoothed, has peaks of 8.2 at 5.4 eV, 7.3 at 6.4 eV and 5.5 at 8.6 eV.", "The order of its spins splits polarisations that the given structure makes alike, so the spread of the onsets is unsure, and the birefringence may owe something to that order."]}, "run_times": {"this_property": ["HSE06 single point with band energies (36 atoms, 45 k-points, bands at 11 k-points, spin-polarised): 1.9 min on 32 vCPUs (AMD EPYC).", "r²SCAN+U single point with independent-particle optics, 2 runs (36 atoms, 96 k-points, spin-polarised): 87 s (1 k-point for the optics, 108 empty bands) and 44 min (151 empty bands) on 16 vCPUs (AMD EPYC).", "Together these used 13 vCPU-hours."]}}